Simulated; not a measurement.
{"formula": "K3Pm2TbS6", "space_group": "C2/m", "property": "refractive index and optical absorption", "method": {"name": "r²SCAN+rVV10 by independent particles, moved to HSE06's gap, without excitons, local fields, phonons or spin–orbit coupling", "program": "our DFT code", "known_error": "We have no test with 4f electrons held in the core, and in our tests on 54 other crystals with direct gaps over 1.2 eV, it missed the refractive index measured below the gap by 3% on average."}, "notes": ["The 4f electrons of Pm and Tb are held in the core, so every transition from or to them is missing, and the real crystal can absorb light below these onsets.", "The onsets share the error of HSE06's gap. In our tests on six semiconductors with 4f electrons in the core, HSE06's gap was narrower than the measured one, mostly an edge of absorption, by 0.35 eV on average and by up to 0.6.", "Coordinates of k are in the reciprocal axes of the conventional cell.", "The remaining notes are on the crystal's structure and ground state.", "Pm and Tb are calculated as trivalent, with their 4f electrons held in the core, so those moments and levels are left out. Their PAW files are pslibrary's, regenerated with an added f projector that was set by agreement with VASP.", "The gap in r²SCAN+rVV10 is usually too narrow, but the 4f levels that are left out, above all Pr's and Tb's, can really lie inside a wide gap, and make the real one narrower still."], "structure": {"cell": {"a": 7.111, "b": 12.316, "c": 7.655, "beta": 108.05}, "sites": [["K", "2a", 0, 0, 0], ["K", "4g", 0, 0.3326, 0], ["Pm", "4h", 0, 0.1666, 0.5], ["Tb", "2d", 0, 0.5, 0.5], ["S", "4i", 0.2419, 0, 0.7081], ["S", "8j", 0.2331, 0.3362, 0.708]], "relaxed_in": "r²SCAN+rVV10", "starting_structure": "a calculated one from the Alexandria database"}, "values": {"refractive_index_at_long_wavelengths": 2.17, "electronic_permittivity": 4.71, "refractive_index_at_589_nm": 2.28, "refractive_index_at_589_nm_by_polarisation": {"perpendicular to the ab plane": 2.18, "along a": 2.32, "along b": 2.32}, "birefringence_at_long_wavelengths": 0.114, "birefringence_at_589_nm": 0.145, "abbe_number": 14, "onset_of_direct_absorption_at_1_per_μm_eV": 3.71, "onset_above_band_gap_eV": 0.56, "onset_of_direct_absorption_at_10_per_μm_eV": 3.81, "direct_absorption_at_589_nm_per_μm": 0, "efficiency_of_an_ideal_solar_cell_0.5_μm_thick_by_direct_absorption_percent": 0.5}, "ground_state": {"method": "r²SCAN+rVV10", "program": "our DFT code", "energy_above_hull_meV_per_atom": 2, "magnetic_order_without_4f_moments": "none"}, "notes_on_the_results": {"notes": ["Every transition is moved up by 0.62 eV, which makes the least direct gap 3.51 eV, as in HSE06. The band gap in HSE06 is 3.15 eV, and without phonons nothing is absorbed between the two.", "The transition across r²SCAN+rVV10's least direct gap, at a point near k = (0, 0.89, 0), is forbidden or nearly so: its Kane energy 2|p|²/m is under 0.01 eV. The first transition at that point whose mean Kane energy is 1 eV or more lies 0.30 eV higher.", "The polarisations' onsets lie close together: their spread, from where one reaches 1 per μm to where all do, is 0.06 eV.", "Up to 11 eV, the mean ε₂, smoothed by 0.1 eV, has peaks of 7.0 at 4.5 eV, 8.0 at 7.3 eV and 7.4 at 8.1 eV.", "Sunlight (AM1.5G) offers 1.2 mA/cm² above the band gap of 3.15 eV, of which a film 500 nm thick on a mirror, with no reflection at its front, absorbs 0.2 by direct transitions. With only the radiative loss of a perfect absorber with that gap, a film's efficiency would be 0.5%. With so indirect a gap a real film also absorbs with a phonon's help, as silicon does, and could be far more efficient."]}, "run_times": {"this_property": ["Our DFT code, HSE06 single point with band energies (12 atoms, 30 k-points, bands at 5 k-points): 3.4 min on 16 vCPUs (Intel Xeon).", "Our DFT code, r²SCAN+rVV10 single point with independent-particle optics (12 atoms, 63 k-points, 121 bands, k·p interpolation between the k-points): 85 s on 4 vCPUs (Intel Xeon).", "Our DFT code, r²SCAN+rVV10 single point with independent-particle optics (12 atoms, 63 k-points, 1 k-point for the optics, 41 empty bands): 44 s on 4 vCPUs (Intel Xeon).", "Together these used 63 vCPU-minutes."]}}